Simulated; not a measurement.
{"formula": "Cs3EuSb2O6", "space_group": "P-3m1", "property": "effective masses", "method": {"name": "r²SCAN without spin–orbit coupling or phonons, as the bare bands' conductivity masses, averaged over each edge's carriers at 300 K", "program": "The DFT code and BoltzTraP2 26.3.1"}, "notes": ["A carrier's mass is the harmonic mean over directions.", "The distance to the next band is the least at one k-point, among the states within 0.1 eV of the edge.", "A density-of-states mass is that of one band with both spins which would hold as many carriers.", "Spin–orbit coupling on its heavy atoms can change the masses markedly.", "The moments are held in their order, which a real crystal may have lost at 300 K. Another order, even of nearly the same energy, can halve or double a heavy mass.", "Values are capped at 50 mₑ. A heavier mass is only rough, and the interpolation's noise can make it far too light.", "Coordinates of k are in the reciprocal axes of the conventional cell.", "The remaining notes are on the crystal's structure and ground state.", "r²SCAN puts Eu's filled 4f levels too high, which narrows the gap of a compound of divalent Eu or closes it, and its volume can be 5% too small. It also binds trivalent Eu too weakly, by about 0.6 eV for each Eu atom beyond its usual error, in our test against measurement.", "Beside the open 4f shell of trivalent Ce, Eu or Yb, the gap in r²SCAN usually opens at the 4f levels, and was 4 to 8 times too narrow in our tests on five oxides.", "r²SCAN can choose the wrong magnetic order, or give one to a crystal that really has none."], "caution": "Some of these results are doubtful; see the notes after them.", "structure": {"cell": {"a": 6.334, "c": 7.884}, "sites": [["Cs", "1a", 0, 0, 0], ["Cs", "2d", "1/3", "2/3", 0.3277], ["Eu", "1b", 0, 0, 0.5], ["Sb", "2d", "1/3", "2/3", 0.783], ["O", "6i", 0.1758, 0.8242, 0.671]], "relaxed_in": "r²SCAN", "starting_structure": "a guess, made by putting other elements into another crystal's structure, and relaxing or resizing it with learned potentials"}, "values": {"electron_mass_mₑ": 5.7, "electron_masses_by_direction_mₑ": {"in the ab plane": 3.9, "along c": "over 50"}, "electron_density_of_states_mass_mₑ": 5.3, "effective_density_of_conduction_states_at_300_K_per_cm3": 3.1e+20, "conduction_bottom_at": "H", "distance_to_the_next_conduction_band_of_its_spin_eV": 2.83, "distance_to_the_conduction_bottom_of_the_other_spin_eV": 2.82, "hole_mass_mₑ": 3.6, "hole_masses_by_direction_mₑ": {"in the ab plane": 4.1, "along c": 2.8}, "hole_density_of_states_mass_mₑ": 5.8, "effective_density_of_valence_states_at_300_K_per_cm3": 3.5e+20, "valence_top_at": "near k = (0, 0.4, 0.38)", "distance_to_the_next_valence_band_of_its_spin_eV": 0.1, "distance_to_the_valence_top_of_the_other_spin_eV": 0.09}, "ground_state": {"method": "r²SCAN", "program": "dft", "energy_above_hull_meV_per_atom": 0, "magnetic_order": "ferromagnetic", "kind_of_order_is_decided_in_this_method": false}, "notes_on_the_results": {"notes": ["Electrons, whose edge lies at H: 3.94 mₑ in the ab plane and 57 along c, with a harmonic mean of 5.71. Their density-of-states mass, that of one band with both spins which would hold as many carriers as all their valleys do, is 5.30 mₑ. At the edge's own wavevector, the next band of its spin lies 3.03 eV higher. Among the states within 0.1 eV of the edge, that vertical distance falls to about 2.83 eV. The other spin's edge lies about 2.82 eV higher.", "HSE06 puts the valence top at Γ, so the holes' masses may differ from these.", "The gap of these bands, 0.46 eV, is well under HSE06's, 2.30, so their edges may be other states than the real ones, or have other shapes.", "The remaining notes are on the crystal's structure and ground state.", "Its Eu has a moment of about 6 μB, which marks it as trivalent, or nearly so. The real trivalent ion has no moment in its ground state, since its orbital moment, which is left out here, cancels its spin. r²SCAN also puts its one empty majority-spin 4f level at or just above the Fermi level, which closes any real gap or makes it far too narrow.", "The magnetic order is undecided, since the lowest states are too close to rank with confidence."], "on_the_method": {"known_error": "We have no test on magnets or on bands as narrow as its electrons' and holes', whose masses depend strongly on the functional, and whose real carriers often hop as small polarons."}}, "run_times": {"this_property": ["r²SCAN single point with band energies, 5 runs (12 atoms, 144 k-points, spin-polarised): from 7 s (bands at 13 k-points) to 29 s (bands at 320 k-points) on 16 vCPUs (AMD EPYC), summing to 82 s.", "r²SCAN single point with band energies (12 atoms, 144 k-points, bands at 1 k-point, spin-polarised): 27 s on 4 vCPUs (Intel Xeon).", "BoltzTraP2, band interpolation and Boltzmann transport (12 atoms, 6 bands, 202 irreducible k-points): 5 s on 4 vCPUs (AMD EPYC).", "Together these used 24 vCPU-minutes."]}}